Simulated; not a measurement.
{"formula": "CaSe", "space_group": "Fm-3m", "property": "the elastic constants, and the bulk, shear and Young's moduli", "method": {"name": "small strains, starting from the crystal as relaxed in PBE", "program": "our DFT code", "run_in": "PBE", "as_run": ["Our DFT code strained the relaxed crystal, in PBE."], "in_general": "The cell is strained slightly along each independent direction, its atoms are relaxed, and the elastic constants are read from the stresses, in the ground state's own method and magnetic order. The moduli are Hill's means for a dense polycrystal at 0 K. They say how a perfect crystal gives at first, and nothing of when it yields or breaks. Our DFT code, VASP or ABINIT gives the forces and stresses, and our own scripts fit the constants to them. Outside our DFT code they also relax the atoms, and they correct VASP's stress for its cutoff."}, "notes": ["Our DFT code strained the relaxed crystal, in PBE."], "values": {"bulk_modulus_in_GPa": 48, "shear_modulus_in_GPa": 32, "Young's_modulus_in_GPa": 79}, "structure": {"cell": {"a": 5.959}, "sites": [["Ca", "4a", 0, 0, 0], ["Se", "4b", 0.5, 0.5, 0.5]], "relaxed_in": "PBE", "starting_structure": "a measured one from the Crystallography Open Database"}, "notes_on_the_results": {"notes": ["Elastic constants in GPa (atoms relaxed under strains of about 1%): C₁₁ = 105, C₁₂ = 19.5, C₄₄ = 26.9.", "A polycrystal, by Hill's mean: bulk modulus 47.9 GPa, shear modulus 32.4 GPa, Young's modulus 79.3 GPa, Poisson's ratio 0.22."]}, "run_times": {"this_calculation": ["Our DFT code, PBE relaxation in a fixed cell for the elastic constants, 2 runs (2 atoms, 7×7×7 k-mesh, 1 step): 1 s each on 4 vCPUs (Intel Xeon)."]}}